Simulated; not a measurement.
{"material": "amorphous SiO₂/largely crystalline HfO₂ with an oxide layer of 75% Mo and 25% In", "family": "dipole layers between amorphous silica and largely crystalline hafnia", "design": {"dopant": "Mo", "codopant": "In", "share": 25}, "added_cations_1e14_per_cm2": {"In": 1.81, "Mo": 5.44}, "method": "Learned potentials made this structure. NEP89 quenched the two films, and PET-MAD relaxed them, and then, with every mass set to 25 u, melted the middle of the stack at 5000 K, held it at 3200 K for 4.5 ps, cooled it to 1400 K in 9 ps and then to 100 K, and relaxed it. r²SCAN at 500 eV (PAW, Γ point, dipole correction) then relaxed it for up to 12 steps, towards 0.12 eV/Å. Atoms tagged 0 stayed where the potentials put them, and those tagged 2 moved as one body. The undoped stacks' and crystalline oxides' values were calculated beforehand in the DFT code, with the same PAW files. A threshold shift is the vacuum step of a blank, which is the same stack with a layer of HfO₂, less this stack's.", "check_against_measurements": "This method missed its check: for six elements, differences between mean shifts were 0.32 V off, where 0.25 was allowed and predicting no change gives 0.44. That supports a large change's direction, and not its size. The other quantities are unchecked. No measured shift was compared for In. No measured shift was compared for Mo.", "limits": "There is no silicon channel, gate metal or fixed charge, and the layer was put at the interface by hand. The potentials have no explicit long-range electrostatics. PET-MAD's energies favour large dipoles more than r²SCAN's do, so it probably exaggerates differences between layers. The slab's free faces can set its gap. The melt's height is fixed by an assumed volume for each oxide, which the added thickness mostly repeats.", "note": "This is one small glass. Its step scatters from glass to glass by 0.6 to 1.2 V, depending on the layer, so only the mean of many is a prediction. A state's shares are as the DFT code divides it among the atoms, and another division would give other shares.", "zero_of_the_shifts": "The blank only adds HfO₂ to HfO₂, which should shift nothing, yet its vacuum step lies 0.26 ± 0.05 V from that of the stack with no layer, for an unknown cause. So the zero of these shifts is unsure by about that much, and those from the blank were mostly more negative than the measured ones.", "threshold_shift_of_all_cells_V": {"mean": -0.289, "standard_error": 0.073, "cells": 125, "mean_from_the_stack_with_no_layer": -0.028}, "r2SCAN": {"vacuum_step_hafnia_less_silica_eV": 0.273, "slab_gap_eV": 1.971, "highest_filled_state_shares": {"Si": 0.0, "O": 0.95, "Hf": 0.05, "Mo": 0.0, "In": 0.0}, "lowest_empty_state_shares": {"Si": 0.0, "O": 0.37, "Hf": 0.05, "Mo": 0.57, "In": 0.01}, "threshold_shift_V": -0.669, "largest_force_left_eV_per_angstrom": 0.103, "dopants": {"In": {"effective_coordination_number": 5.38, "oxygen_bond_angstrom": 2.137, "share_of_its_oxygens_on_Si": 0.2, "share_of_its_oxygens_on_Hf": 0.5}, "Mo": {"effective_coordination_number": 4.27, "oxygen_bond_angstrom": 1.8, "share_of_its_oxygens_on_Si": 0.15, "share_of_its_oxygens_on_Hf": 0.63}}, "Si_O_Si_bridges": 45, "oxygens_on_one_Si": 6, "O_O_bonds": 0}, "structure_from_the_learned_potentials": {"cell_angstrom": [10.5, 10.5, 31.0], "elements": "Si O O Si Si Si Si O O Si Si O Si O O O O O O Si O O Si O O O O Si O Si O Si O O O O O O Si O O O Si O Si O Si Si O Si O Si Si O O Si O O O O O O O Si O Si O O O O O O O O O O Hf O O O O O O Hf Hf O Hf Hf Hf Hf O Hf O O Hf Hf Hf O O O O O O Hf Hf O O O O O O O Hf O O Hf O O O O O Hf O Hf O O O O O O O Hf O Hf O Hf Hf O O O Hf O Hf Hf O O O Mo O Mo O Mo O O O O O O O O O Mo O O In O Mo O In O O O Mo", "tags": "11100111110010101000110110011010100010101011100001110010100110110111010111121121121111111211121121112122112111212211122121112212122112112111221111111111111111111111111111111", "positions_angstrom": [[0.374, 10.232, 10.975], [4.378, 5.15, 10.125], [4.322, 9.926, 9.668], [3.596, 3.694, 6.466], [5.059, 10.08, 8.286], [8.458, 4.038, 12.186], [3.38, 6.152, 10.904], [5.867, 0.085, 13.473], [0.449, 1.182, 11.71], [3.355, 9.146, 10.674], [6.963, 6.134, 8.053], [6.933, 4.547, 8.344], [5.536, 9.249, 12.7], [4.485, 0.013, 5.076], [7.033, 3.723, 12.885], [4.47, 0.942, 7.59], [8.524, 7.949, 13.762], [0.477, 1.61, 7.733], [4.698, 9.013, 7.138], [1.615, 8.083, 6.925], [5.576, 5.385, 14.256], [10.294, 5.828, 9.199], [4.222, 6.594, 6.419], [0.032, 3.814, 11.005], [8.092, 3.757, 10.608], [10.227, 4.294, 7.075], [6.672, 10.283, 8.452], [5.337, 6.488, 13.082], [4.456, 3.286, 13.188], [5.058, 1.201, 6.073], [8.28, 0.594, 15.136], [3.952, 9.093, 5.674], [6.492, 8.89, 11.412], [4.401, 7.62, 5.138], [2.312, 8.982, 5.716], [0.42, 6.954, 6.852], [3.376, 7.599, 10.212], [8.428, 6.353, 7.351], [4.381, 3.61, 9.593], [5.656, 6.439, 7.161], [10.254, 9.116, 11.972], [4.059, 3.789, 8.014], [3.25, 2.677, 12.291], [3.426, 2.828, 10.691], [7.263, 3.289, 9.305], [4.502, 2.638, 5.622], [7.608, 0.792, 7.554], [0.862, 3.185, 7.55], [8.03, 2.126, 8.425], [7.049, 7.468, 10.854], [10.063, 10.445, 9.584], [0.766, 4.821, 10.012], [9.959, 5.845, 7.592], [2.048, 3.235, 6.45], [5.531, 7.954, 13.721], [10.395, 0.1, 7.987], [6.726, 7.109, 9.328], [1.39, 3.783, 8.977], [3.802, 5.15, 5.818], [6.39, 6.339, 11.844], [1.888, 9.771, 10.63], [8.996, 0.065, 7.124], [1.783, 3.205, 12.766], [5.816, 3.807, 13.896], [0.916, 9.347, 7.726], [0.343, 2.721, 12.162], [5.781, 2.808, 9.77], [3.768, 10.383, 18.214], [6.688, 1.162, 6.238], [1.859, 5.629, 10.855], [2.917, 7.122, 7.334], [9.043, 5.535, 12.547], [2.957, 8.399, 19.754], [8.2, 7.254, 18.962], [7.36, 6.164, 16.66], [6.718, 0.187, 25.924], [6.983, 4.087, 17.077], [1.077, 3.399, 21.264], [8.648, 5.963, 24.284], [9.028, 4.524, 17.394], [4.299, 2.498, 19.103], [9.912, 3.923, 23.543], [0.337, 9.114, 19.066], [10.006, 0.482, 19.725], [0.114, 4.324, 19.583], [2.668, 9.18, 14.487], [2.446, 2.27, 20.093], [4.496, 8.294, 21.246], [10.384, 2.263, 22.494], [5.246, 5.763, 24.794], [8.724, 6.942, 21.861], [5.481, 2.217, 22.814], [6.766, 4.596, 18.997], [3.558, 9.354, 24.752], [7.216, 10.212, 21.225], [10.347, 5.842, 22.954], [7.584, 7.541, 23.578], [3.76, 9.924, 22.057], [6.846, 2.321, 18.006], [6.219, 10.306, 17.112], [6.63, 4.764, 25.768], [3.657, 2.08, 21.874], [0.35, 7.464, 24.048], [5.478, 9.806, 24.734], [10.077, 7.581, 20.262], [6.492, 8.403, 21.973], [7.392, 2.63, 23.834], [6.377, 5.918, 22.983], [6.12, 1.424, 20.786], [1.742, 3.588, 18.794], [1.97, 2.426, 23.669], [10.431, 6.234, 18.588], [2.722, 0.498, 23.497], [6.044, 7.834, 24.904], [7.909, 0.402, 19.357], [7.05, 5.691, 21.088], [3.351, 4.421, 20.898], [6.363, 0.219, 23.117], [4.604, 4.05, 23.771], [5.793, 9.466, 19.763], [3.492, 6.494, 25.296], [2.837, 3.985, 22.791], [5.378, 6.456, 20.193], [1.38, 7.745, 15.139], [8.527, 9.22, 24.195], [9.871, 0.755, 23.639], [8.676, 1.609, 21.49], [8.883, 2.35, 25.874], [8.665, 4.409, 20.724], [1.819, 5.589, 23.262], [4.438, 1.24, 24.32], [5.573, 0.852, 18.761], [4.943, 4.714, 17.104], [8.16, 0.879, 24.755], [3.791, 7.209, 22.672], [10.248, 9.248, 22.989], [8.284, 4.006, 24.969], [9.143, 9.489, 21.123], [0.873, 0.834, 21.346], [9.879, 0.501, 17.446], [2.442, 7.622, 24.052], [1.437, 9.553, 23.8], [7.71, 2.731, 20.022], [4.679, 4.552, 19.551], [3.19, 5.983, 18.511], [0.093, 9.348, 15.203], [2.776, 6.285, 15.602], [9.57, 7.401, 12.578], [6.084, 3.856, 21.218], [2.266, 9.47, 18.551], [9.45, 2.957, 12.958], [9.063, 6.386, 17.291], [3.852, 6.254, 12.457], [0.792, 8.194, 21.639], [4.992, 7.6, 17.089], [3.195, 1.102, 12.733], [10.204, 6.764, 15.989], [9.674, 2.502, 19.301], [8.456, 8.576, 16.803], [4.061, 1.071, 15.546], [4.019, 9.245, 12.125], [9.272, 10.049, 16.144], [0.711, 7.078, 13.374], [1.584, 0.736, 18.959], [6.191, 0.832, 15.321], [2.057, 8.482, 17.068], [2.841, 0.472, 14.429], [6.255, 3.039, 15.283], [6.686, 8.469, 18.08], [0.34, 5.812, 20.95], [8.663, 7.464, 10.923], [1.403, 1.186, 14.926], [3.935, 6.21, 16.974]]}, "structure_after_r2SCAN": {"cell_angstrom": [10.5, 10.5, 31.0], "elements": "Si O O Si Si Si Si O O Si Si O Si O O O O O O Si O O Si O O O O Si O Si O Si O O O O O O Si O O O Si O Si O Si Si O Si O Si Si O O Si O O O O O O O Si O Si O O O O O O O O O O Hf O O O O O O Hf Hf O Hf Hf Hf Hf O Hf O O Hf Hf Hf O O O O O O Hf Hf O O O O O O O Hf O O Hf O O O O O Hf O Hf O O O O O O O Hf O Hf O Hf Hf O O O Hf O Hf Hf O O O Mo O Mo O Mo O O O O O O O O O Mo O O In O Mo O In O O O Mo", "tags": "11100111110010101000110110011010100010101011100001110010100110110111010111121121121111111211121121112122112111212211122121112212122112112111221111111111111111111111111111111", "positions_angstrom": [[0.349, 10.189, 10.967], [4.308, 5.101, 10.144], [4.312, 9.888, 9.663], [3.596, 3.694, 6.466], [5.059, 10.08, 8.286], [8.4, 3.995, 12.22], [3.324, 6.118, 10.917], [5.752, 0.015, 13.513], [0.399, 1.135, 11.712], [3.328, 9.108, 10.662], [6.963, 6.134, 8.053], [6.933, 4.547, 8.344], [5.455, 9.177, 12.734], [4.485, 0.013, 5.076], [7.006, 3.65, 12.953], [4.47, 0.942, 7.59], [8.439, 7.928, 13.73], [0.477, 1.61, 7.733], [4.698, 9.013, 7.138], [1.615, 8.083, 6.925], [5.499, 5.292, 14.246], [10.267, 5.809, 9.201], [4.222, 6.594, 6.419], [-0.003, 3.754, 10.973], [8.035, 3.73, 10.637], [10.227, 4.294, 7.075], [6.672, 10.283, 8.452], [5.28, 6.409, 13.094], [4.43, 3.168, 13.197], [5.058, 1.201, 6.073], [8.047, 0.462, 15.216], [3.952, 9.093, 5.674], [6.423, 8.839, 11.446], [4.401, 7.62, 5.138], [2.312, 8.982, 5.716], [0.42, 6.954, 6.852], [3.346, 7.559, 10.206], [8.428, 6.353, 7.351], [4.346, 3.571, 9.599], [5.656, 6.439, 7.161], [10.24, 9.056, 11.951], [4.059, 3.789, 8.014], [3.217, 2.59, 12.298], [3.414, 2.75, 10.694], [7.242, 3.28, 9.305], [4.502, 2.638, 5.622], [7.608, 0.792, 7.554], [0.862, 3.185, 7.55], [8.03, 2.126, 8.425], [6.991, 7.428, 10.873], [10.045, 10.425, 9.574], [0.729, 4.794, 10.016], [9.959, 5.845, 7.592], [2.048, 3.235, 6.45], [5.459, 7.875, 13.741], [10.395, 0.1, 7.987], [6.686, 7.092, 9.333], [1.39, 3.783, 8.977], [3.802, 5.15, 5.818], [6.336, 6.286, 11.849], [1.864, 9.747, 10.602], [8.996, 0.065, 7.124], [1.754, 3.166, 12.74], [5.769, 3.709, 13.949], [0.916, 9.347, 7.726], [0.31, 2.681, 12.148], [5.759, 2.788, 9.748], [3.339, 10.15, 18.43], [6.688, 1.162, 6.238], [1.794, 5.618, 10.876], [2.917, 7.122, 7.334], [8.977, 5.497, 12.548], [2.548, 8.048, 19.85], [7.964, 7.078, 18.892], [7.379, 5.699, 16.483], [6.247, -0.218, 26.04], [6.787, 3.822, 17.287], [0.635, 3.014, 21.378], [8.177, 5.558, 24.4], [8.772, 4.278, 17.783], [3.876, 2.24, 19.208], [9.441, 3.518, 23.658], [-0.016, 8.789, 19.223], [9.592, 0.146, 19.864], [-0.359, 4.002, 19.606], [2.483, 9.09, 14.556], [2.007, 1.964, 20.19], [4.04, 7.93, 21.353], [10.032, 1.862, 22.668], [4.774, 5.358, 24.909], [8.284, 6.584, 21.978], [5.008, 1.816, 22.957], [6.3, 4.479, 19.077], [3.087, 8.95, 24.868], [6.797, 9.799, 21.335], [9.868, 5.433, 23.069], [7.113, 7.136, 23.693], [3.307, 9.569, 22.183], [6.513, 2.068, 18.275], [5.762, 10.218, 17.175], [6.159, 4.36, 25.883], [3.218, 1.743, 21.97], [-0.121, 7.059, 24.164], [5.007, 9.401, 24.849], [9.719, 7.223, 20.401], [6.054, 8.01, 22.075], [6.921, 2.225, 23.95], [5.915, 5.514, 23.122], [5.763, 1.066, 20.9], [1.306, 3.288, 18.904], [1.499, 2.021, 23.784], [10.205, 5.961, 18.673], [2.251, 0.093, 23.612], [5.572, 7.429, 25.02], [7.528, -0.255, 19.376], [6.569, 5.34, 21.24], [2.894, 4.098, 21.014], [5.892, -0.186, 23.232], [4.133, 3.645, 23.886], [5.32, 9.171, 19.896], [3.02, 6.09, 25.411], [2.379, 3.607, 22.894], [4.887, 6.117, 20.429], [1.228, 7.608, 15.231], [8.055, 8.816, 24.311], [9.399, 0.35, 23.755], [8.298, 1.162, 21.527], [8.412, 1.945, 25.989], [8.203, 4.091, 20.876], [1.348, 5.184, 23.377], [3.967, 0.836, 24.436], [5.106, 0.61, 18.904], [4.784, 4.48, 16.899], [7.689, 0.474, 24.87], [3.347, 6.851, 22.794], [9.778, 8.834, 23.133], [7.813, 3.601, 25.084], [8.738, 9.088, 21.266], [0.475, 0.436, 21.493], [9.547, 0.148, 17.561], [1.97, 7.217, 24.167], [0.966, 9.148, 23.916], [7.3, 2.427, 20.24], [4.203, 4.284, 19.669], [3.027, 5.666, 18.456], [-0.087, 9.212, 15.236], [2.74, 6.261, 15.606], [9.508, 7.356, 12.577], [5.639, 3.51, 21.293], [1.851, 9.182, 18.704], [9.434, 2.936, 12.961], [8.851, 6.218, 17.38], [3.794, 6.203, 12.464], [0.406, 7.796, 21.788], [5.008, 7.32, 17.267], [3.087, 1.023, 12.745], [10.071, 6.612, 16.13], [9.21, 2.137, 19.406], [8.116, 8.372, 16.692], [3.813, 1.022, 15.56], [3.944, 9.186, 12.135], [9.027, 9.832, 16.138], [0.606, 7.002, 13.424], [1.131, 0.449, 19.088], [5.95, 0.728, 15.395], [1.739, 8.308, 17.158], [2.635, 0.382, 14.425], [6.163, 2.897, 15.328], [6.565, 8.554, 18.211], [-0.131, 5.42, 21.052], [8.604, 7.434, 10.92], [1.169, 1.084, 14.855], [3.885, 6.011, 16.975]]}, "run_times": ["melt and quench of 2 cells with the learned potential PET-MAD, 64 runs (173 atoms): 3,303 to 6,552 s each on 4 vCPUs (AMD EPYC).", "r²SCAN relaxation, 128 runs (173 atoms): 122 to 1,024 s each on 16 vCPUs (AMD EPYC, Intel Xeon).", "HSE06 single point, 3 runs (173 atoms): 577 to 1,211 s each on 16 vCPUs (AMD EPYC, Intel Xeon)."]}